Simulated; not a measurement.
{"formula": "TiVSb", "space_group": "I4/mmm", "property": "altermagnetism and spin splitting", "method": {"name": "r²SCAN", "program": "The DFT code and BoltzTraP2 26.3.1", "known_error": "Its classing of a given order agreed with a second analysis for all 137 antiferromagnets in our tests, and r²SCAN overstated the largest splitting by 40% in the one metal that we set against photoemission (Yang et al., arXiv:2405.12575)."}, "notes": ["In the calculated order, spins are opposed in all of the V–V pairs at 2.79 Å and in none at 3.94 Å. The real crystal's pattern can be another."], "caution": "The crystal's structure or ground state is in some doubt; see the notes after the results.", "structure": {"cell": {"a": 3.942, "c": 13.819}, "sites": [["Ti", "4e", 0, 0, 0.1572], ["V", "4c", 0, 0.5, 0], ["Sb", "4e", 0, 0, 0.3596]], "relaxed_in": "r²SCAN", "starting_structure": "a calculated one from the Alexandria database"}, "values": {"is_altermagnet": true, "largest_spin_moment_within_a_sphere_μB": 1.02, "wave_type": "d", "mean_splitting_in_the_top_1_eV_of_filled_states_eV": 0.169, "mean_splitting_in_the_bottom_1_eV_of_empty_states_eV": 0.17, "largest_splitting_in_those_filled_states_eV": 0.966, "largest_spin_polarisation_of_a_current_percent": 7, "is_clearly_below_other_sorts_of_order": null, "best_other_order_less_best_altermagnet_meV_per_magnetic_atom": 6.1}, "ground_state": {"method": "r²SCAN", "program": "dft", "energy_above_hull_meV_per_atom": 15, "magnetic_order": "antiferromagnetic"}, "notes_on_the_results": {"notes": ["It is an altermagnet, of d-wave type. No translation or inversion takes one spin's atoms to the other's, but a fourfold rotation does. So the two spins' bands are split, with a sign that changes across two surfaces through Γ. Of the orders that were searched, the best that isn't an altermagnet lies 8.3 meV per V higher. That compares the best order of each sort on the structure and k-points of the search's rougher runs, and so leaves out what each gains by relaxing. The two oppose about the same shares of the near pairs of spins, so a list of orders by those shares may show them as one. An order that alternates from cell to cell is no altermagnet. For each of the 3 distinct ways to double the cell, the one that is most like this order was also run, with no atom moved from this order's own relaxed structure. The lowest of those, which alternates across the (001) planes, lies 6.1 meV per V higher. Of the others, 1 couldn't be compared, since it turned into an altermagnet as the electrons converged. The energy that is given for the best other order counts the lowest of the doubled cells too.", "The splittings leave out spin–orbit coupling, and are between each band and the same band of the other spin at its k-point. A mean splitting is over a mesh of 1,009 k-points that is skewed to keep off the planes where symmetry allows no splitting. The largest splitting found in the top 1 eV of the filled states is 0.97 eV, between −0.26 and +0.70 eV from the Fermi level, at a point near k = (0.5, 0, 0.17). Bands are paired in order of energy, which understates a splitting where they cross. By BoltzTraP2, at 300 K and with one relaxation time for both spins, a current is polarised by up to 7%, one way along [0 1 0] and the other way along [1 0 0]. Here k is in the reciprocal axes of the conventional cell.", "The remaining notes are on the crystal's structure and ground state.", "Only some starts reach its moments, and DFT often gives such a metal moments that the real one lacks, so this one's may not be real."]}, "run_times": {"this_property": ["r²SCAN single point with band energies (6 atoms, 800 k-points, bands at 504 k-points, spin-polarised): 14 s on 16 vCPUs (AMD EPYC).", "BoltzTraP2, band interpolation and Boltzmann transport for one spin (6 atoms, 7 bands, 322 irreducible k-points): 3 s on 16 vCPUs (Intel Xeon).", "r²SCAN single point, 2 runs (spin-polarised): 30 s (6 atoms, 576 k-points) and 56 s (12 atoms, 288 k-points) on 4 vCPUs (Intel Xeon).", "r²SCAN single point, 3 runs (12 atoms, 288 k-points, spin-polarised): 23 to 51 s each on 16 vCPUs (AMD EPYC), summing to 1.7 min.", "Together these used 37 vCPU-minutes."]}}